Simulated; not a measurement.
{"property": "hyperfine couplings of a paramagnetic defect, as ESR and ENDOR would see them", "host": "bixbyite In₂O₃", "formula": "In2O3", "defect": "Al on a site of In next to Ga on a site of In", "symbol": "Al_In–Ga_In", "charge": 1, "spin_S": "1/2", "lies_on": "site 1 of In's 2 kinds (6 O at a mean 2.18 Å in the crystal) and site 2 of In's 2 kinds (6 O at a mean 2.19 Å in the crystal)", "method": "Every coupling is calculated by DFT, and not measured, in the plane-wave PAW program VASP 6.6.1 (a patched build), with the tensors as in Szász, Hornos, Marsman and Gali (Phys. Rev. B 88, 075202). Each is under its method's name: the screened hybrid HSE06; DD-PBE0, an unscreened hybrid with a share of 1/ε∞ = 0.232 of exact exchange (with ε∞ from r²SCAN in our DFT code); the meta-GGA r²SCAN; or the GGA PBEsol. With less exact exchange a trapped carrier tends to spread further. The cell has 160 sites, on r²SCAN's lattice from our DFT code, with the Γ point alone, a cutoff of 405 eV and the PAW files Al_GW, Ga_d_GW, In_d and O. The starting structure and the spin came from an earlier search over sites, shapes and spins, in r²SCAN and HSE06 in our DFT code. HSE06 relaxed it at that spin, aiming at forces under 0.05 eV/Å. Each method was then made self-consistent at that one structure and spin, from HSE06's orbitals. The contact term includes VASP's perturbative term for the core's polarisation at O, which VASP finds with a GGA's potential in every method. It leaves out the frozen core's polarisation at Al, Ga and In. The calculation is scalar-relativistic, with no spin–orbit coupling, and so has no g shift and no orbital term. It has no vibrations either. Nuclear spins, moments and abundances are from EasySpin's table, after Stone (IAEA INDC(NDS)-0658 and 0650).", "lab_check": "For nuclei other than transition-metal guests' own, the method passed its check against 73 measured couplings of 45 centres: HSE06's median error in a coupling's size was 7%, with 65 within 30%. DD-PBE0's was 7%, r²SCAN's 10% and PBEsol's 19%. HSE06's median error in 16 measured quadrupole couplings' sizes was 8%, and 58 of 71 centres had the point group of their source's model. Signs weren't checked, and many of the measured values were read from abstracts or from others' tables. Another 8 measured centres have no finished calculation.", "known_error": "In tests in HSE06 on a few centres, the largest coupling of the atom with the most spin changed by up to 7% in a cell twice as large (5 centres, in SiC, AlN, Si₃N₄ and HfO₂), by up to 3% with a higher cutoff and finer grids (9 centres), and by under 1% when relaxed further (10). In the first two of those tests, weaker couplings changed by up to 11% and 6%. All of those were at the Γ point. For five more centres in smaller cells of InGaZnO₄, In₂O₃ and ZnO, three of them at a mean-value point, the higher cutoff and finer grids changed none by over 4%. In narrower gaps the spin reaches further, and the errors are larger: for Se⁺ in Si, in PBEsol, 512 sites on a mesh changed the nearest Si's coupling by about 20%, and a weaker one by over a factor of two. Each PAW file was tested on a few small radicals or free ions, against all-electron X2C in PySCF in the same functional, with the coupling's operator by our own code. Each isotope below has VASP's error in a for the worst test with s-like spin, and for the worst with pure p or d spin, whose a comes from polarisation alone, where there was such a test. Those errors are percentages of the all-electron HSE06 value, and a positive one lies on the side away from zero. With p or d spin, much of r²SCAN's and PBEsol's difference from HSE06 in a is this error in the core's treatment, so b and the atoms' spins compare the functionals more fairly. The field gradients weren't tested in that way. Quadrupole couplings of B, Zn, Ga, Ge and In may be somewhat off. Searching 61 defects again, with three times the random moves, found a lower state at 7 of their 183 stable charges (4%).", "definitions": "Couplings are for H = S·A·I, with the state's whole spin S, and include the sign of the isotope's magnetic moment. The isotropic part a is the contact term. The axial part b is half of the dipolar principal value of largest size, so an axial tensor has a + 2b along its axis and a − b across it. At g = 2, 28.0 MHz splits a line by 1 mT. Vzz is the electric field gradient's principal value of largest size, and η is |Vxx − Vyy|/|Vzz|. In the methods other than HSE06, b and Vzz are from the principal values whose axes lie nearest to HSE06's. An atom's spin is the net spin, in electrons, of all the space that is nearer to it than to any other atom, so a vacancy's is shared among its neighbours. The parts by angular momentum are those within its PAW sphere, which misses much of a diffuse orbital and can take in some of a neighbour's. Places are in Å from the defect's middle. They and the axes are in the Cartesian frame of the primitive cell below. A small v is a vacancy.", "notes": ["The quadrupole coupling of Al may be somewhat too small, through its PAW file."], "structure_in_HSE06": {"in_words": "One Al lies on a 6-fold site of In, with 6 O at 1.91 to 2.05 Å. One Ga lies on a 6-fold site of In, with 5 O at 1.91 to 2.06 Å. Those two atoms are 3.56 Å apart.", "atoms_as_element_x_y_z_spin": ["Al 0.06 -1.34 1.17 -0.01", "Ga -0.06 1.34 -1.17 -0.01", "O -1.24 -2.54 1.91 0.00", "O -0.88 2.33 -2.59 0.00", "O 1.33 -2.13 2.42 0.02", "O 1.46 -0.15 0.51 0.81", "O 0.98 0.22 -2.40 0.00", "O -0.76 0.00 2.38 0.00", "O 1.33 2.57 -0.41 0.01", "O 0.89 -2.59 -0.16 0.00", "O -1.31 2.40 0.06 0.00", "O -0.95 -0.28 -0.26 0.11"]}, "spin_on_all_atoms_by_element": {"HSE06": {"Al": -0.01, "Ga": -0.01, "In": -0.01, "O": 1.03}, "DD-PBE0": {"Al": -0.01, "Ga": -0.01, "In": -0.01, "O": 1.03}, "r²SCAN": {"Al": -0.01, "Ga": -0.01, "In": -0.02, "O": 1.03}, "PBEsol": {"Al": -0.01, "Ga": 0.0, "In": -0.01, "O": 1.02}}, "isotopes": {"⁶⁹Ga": {"I": "3/2", "γ/2π_MHz/T": 10.248, "Q_barn": 0.171, "natural_abundance_percent": 60.108, "tests_on_radicals": {"with s-like spin": {"all_electron_a_in_HSE06_MHz": 1783, "VASP's_error_percent": {"HSE06": -1, "r²SCAN": -3, "PBEsol": 0}}, "with pure p spin": {"all_electron_a_in_HSE06_MHz": -310, "VASP's_error_percent": {"HSE06": 22, "r²SCAN": 31, "PBEsol": 5}}, "VASP's_error_in_b_in_HSE06_percent": -2}}, "²⁷Al": {"I": "5/2", "γ/2π_MHz/T": 11.103, "Q_barn": 0.1466, "natural_abundance_percent": 100.0, "tests_on_radicals": {"with s-like spin": {"all_electron_a_in_HSE06_MHz": 640, "VASP's_error_percent": {"HSE06": -1, "r²SCAN": -5, "PBEsol": 0}}, "with pure p spin": {"all_electron_a_in_HSE06_MHz": -118, "VASP's_error_percent": {"HSE06": 4, "r²SCAN": 11, "PBEsol": -4}}, "VASP's_error_in_b_in_HSE06_percent": 0}}, "¹⁷O": {"I": "5/2", "γ/2π_MHz/T": -5.774, "Q_barn": -0.0256, "natural_abundance_percent": 0.038, "tests_on_radicals": {"with s-like spin": {"all_electron_a_in_HSE06_MHz": -275, "VASP's_error_percent": {"HSE06": 3, "r²SCAN": 15, "PBEsol": 6}}, "with pure p spin": {"all_electron_a_in_HSE06_MHz": -58.8, "VASP's_error_percent": {"HSE06": 5, "r²SCAN": 69, "PBEsol": 19}}, "VASP's_error_in_b_in_HSE06_percent": 2}}, "¹¹⁵In": {"I": "9/2", "γ/2π_MHz/T": 9.386, "Q_barn": 0.77, "natural_abundance_percent": 95.71, "tests_on_radicals": {"with s-like spin": {"all_electron_a_in_HSE06_MHz": 3007, "VASP's_error_percent": {"HSE06": -3, "r²SCAN": 0, "PBEsol": 1}}, "with pure p spin": {"all_electron_a_in_HSE06_MHz": -489, "VASP's_error_percent": {"HSE06": -3, "r²SCAN": 2, "PBEsol": -2}}, "VASP's_error_in_b_in_HSE06_percent": 0}}}, "about_the_shells": "No symmetry was imposed on the runs. The approximate point group has those of the crystal's operations that keep the nearby atoms within 0.07 Å (0.2 Å in a flexible network, if its bonds match), and the main spins and their couplings within 15%, in HSE06 or on a mesh if one was run. Spins and tensors are averaged over it, since the supercell and its k-point often have less symmetry than the defect. Where they split like nuclei by more than that, the group found is too low. A shell is the nuclei of one element that lie about as far from the defect's middle and whose principal values match within about 5% of the largest, by symmetry or by chance. Its values are their mean, and its place, neighbours and axis are those of one of them. Only the defect's own atoms, those with the most spin and the most strongly coupled are given, and none that lies nearly as close to the defect's image in the next cell. The values are for one frozen structure, whose spin can be gathered on fewer atoms than ESR finds. A real centre that hops or tunnels between like distortions shows their average, and one on another of the host's sites may differ.", "approximate_point_group": "C1", "shells": [{"nucleus": "⁶⁹Ga", "count": 1, "role": "the defect's own", "place_Å": "-0.06 1.34 -1.17", "from_the_nearest_atom_with_the_most_spin_Å": 2.71, "neighbours": "5 O at 1.91 to 2.06 Å", "spin_on_each_atom": {"HSE06": -0.007, "DD-PBE0": -0.007, "r²SCAN": -0.007, "PBEsol": -0.004}, "spin_in_its_sphere_in_HSE06": {"s": -0.003, "p": -0.005}, "isotropic_a_MHz": {"HSE06": -46.3, "DD-PBE0": -44.8, "r²SCAN": -40.6, "PBEsol": -24.8}, "axial_b_MHz": {"HSE06": -1.16, "DD-PBE0": -1.15, "r²SCAN": -1.02, "PBEsol": -0.45}, "principal_values_in_HSE06_MHz": [-48.6, -45.4, -44.9], "axis_of_b_in_HSE06": "0.07 -0.67 0.74", "quadrupole_coupling_eQVzz/h_MHz": {"HSE06": -15.2, "DD-PBE0": -15.2, "r²SCAN": -15.1, "PBEsol": -15.3}, "η_in_HSE06": 0.93}, {"nucleus": "²⁷Al", "count": 1, "role": "the defect's own", "place_Å": "0.06 -1.34 1.17", "from_the_nearest_atom_with_the_most_spin_Å": 1.96, "neighbours": "6 O at 1.91 to 2.05 Å", "spin_on_each_atom": {"HSE06": -0.009, "DD-PBE0": -0.009, "r²SCAN": -0.009, "PBEsol": -0.006}, "spin_in_its_sphere_in_HSE06": {"s": -0.003, "p": -0.004, "d": -0.002}, "isotropic_a_MHz": {"HSE06": -21.8, "DD-PBE0": -21.6, "r²SCAN": -20.3, "PBEsol": -18.2}, "axial_b_MHz": {"HSE06": 1.02, "DD-PBE0": 1.02, "r²SCAN": 0.8, "PBEsol": 0.64}, "principal_values_in_HSE06_MHz": [-23.1, -22.6, -19.8], "axis_of_b_in_HSE06": "0.77 0.55 -0.34", "quadrupole_coupling_eQVzz/h_MHz": {"HSE06": 3.8, "DD-PBE0": 3.8, "r²SCAN": 3.72, "PBEsol": 4.03}, "η_in_HSE06": 0.85}, {"nucleus": "¹⁷O", "count": 1, "role": "the one with the most spin in HSE06", "place_Å": "1.46 -0.15 0.51", "neighbours": "1 Al at 1.96 Å and 2 In at 2.22 to 2.35 Å", "spin_on_each_atom": {"HSE06": 0.807, "DD-PBE0": 0.799, "r²SCAN": 0.715, "PBEsol": 0.579}, "spin_in_its_sphere_in_HSE06": {"s": 0.012, "p": 0.657}, "isotropic_a_MHz": {"HSE06": -48.9, "DD-PBE0": -47.0, "r²SCAN": -89.8, "PBEsol": -24.9}, "core's_part_of_a_in_HSE06_MHz": 105, "axial_b_MHz": {"HSE06": -122, "DD-PBE0": -121, "r²SCAN": -109, "PBEsol": -86.2}, "principal_values_in_HSE06_MHz": [-292, 73.3, 72.1], "axis_of_b_in_HSE06": "0.74 -0.40 0.54", "quadrupole_coupling_eQVzz/h_MHz": {"HSE06": -12.9, "DD-PBE0": -12.8, "r²SCAN": -11.1, "PBEsol": -7.88}, "η_in_HSE06": 0.13}, {"nucleus": "¹¹⁵In", "count": 1, "place_Å": "2.60 1.65 1.14", "from_the_nearest_atom_with_the_most_spin_Å": 2.22, "neighbours": "6 O at 2.12 to 2.22 Å", "spin_on_each_atom": {"HSE06": -0.007, "DD-PBE0": -0.007, "r²SCAN": -0.008, "PBEsol": -0.006}, "spin_in_its_sphere_in_HSE06": {"s": -0.004, "p": -0.006}, "isotropic_a_MHz": {"HSE06": -103, "DD-PBE0": -101, "r²SCAN": -105, "PBEsol": -98.6}, "axial_b_MHz": {"HSE06": -2.79, "DD-PBE0": -2.79, "r²SCAN": -3.02, "PBEsol": -2.24}, "principal_values_in_HSE06_MHz": [-108, -101, -99.3], "axis_of_b_in_HSE06": "0.13 0.99 0.03", "quadrupole_coupling_eQVzz/h_MHz": {"HSE06": -114, "DD-PBE0": -114, "r²SCAN": -104, "PBEsol": -101}, "η_in_HSE06": 0.42}, {"nucleus": "¹⁷O", "count": 1, "place_Å": "-0.95 -0.28 -0.26", "from_the_nearest_atom_with_the_most_spin_Å": 2.53, "neighbours": "1 Al at 2.05 Å, 1 Ga at 2.06 Å and 2 In at 2.30 to 2.36 Å", "spin_on_each_atom": {"HSE06": 0.113, "DD-PBE0": 0.115, "r²SCAN": 0.135, "PBEsol": 0.15}, "spin_in_its_sphere_in_HSE06": {"s": 0.003, "p": 0.101}, "isotropic_a_MHz": {"HSE06": -16.8, "DD-PBE0": -16.1, "r²SCAN": -22.4, "PBEsol": -9.88}, "core's_part_of_a_in_HSE06_MHz": 16.5, "axial_b_MHz": {"HSE06": -19.1, "DD-PBE0": -19.5, "r²SCAN": -22.3, "PBEsol": -23.5}, "principal_values_in_HSE06_MHz": [-55.0, 2.38, 2.15], "axis_of_b_in_HSE06": "0.97 0.18 0.17", "quadrupole_coupling_eQVzz/h_MHz": {"HSE06": 4.01, "DD-PBE0": 4.02, "r²SCAN": 4.1, "PBEsol": 3.98}, "η_in_HSE06": 0.69}, {"nucleus": "¹¹⁵In", "count": 1, "place_Å": "-2.75 -1.27 -1.42", "from_the_nearest_atom_with_the_most_spin_Å": 4.77, "neighbours": "6 O at 2.09 to 2.36 Å", "spin_on_each_atom": {"HSE06": 0.001, "DD-PBE0": 0.001, "r²SCAN": 0.001, "PBEsol": 0.002}, "spin_in_its_sphere_in_HSE06": {"s": -0.002, "d": 0.002}, "isotropic_a_MHz": {"HSE06": -44.6, "DD-PBE0": -44.5, "r²SCAN": -59.3, "PBEsol": -55.2}, "axial_b_MHz": {"HSE06": 2.02, "DD-PBE0": 2.11, "r²SCAN": 2.22, "PBEsol": 2.41}, "principal_values_in_HSE06_MHz": [-47.0, -46.2, -40.6], "axis_of_b_in_HSE06": "0.80 0.37 0.48", "quadrupole_coupling_eQVzz/h_MHz": {"HSE06": -217, "DD-PBE0": -216, "r²SCAN": -206, "PBEsol": -202}, "η_in_HSE06": 0.37}, {"nucleus": "¹¹⁵In", "count": 1, "place_Å": "2.19 -1.28 -1.41", "from_the_nearest_atom_with_the_most_spin_Å": 2.35, "neighbours": "6 O at 2.12 to 2.35 Å", "spin_on_each_atom": {"HSE06": -0.005, "DD-PBE0": -0.004, "r²SCAN": -0.004, "PBEsol": -0.004}, "spin_in_its_sphere_in_HSE06": {"s": -0.002, "p": -0.004, "d": -0.001}, "isotropic_a_MHz": {"HSE06": -36.3, "DD-PBE0": -35.6, "r²SCAN": -36.8, "PBEsol": -44.8}, "axial_b_MHz": {"HSE06": -2.08, "DD-PBE0": -2.05, "r²SCAN": -2.16, "PBEsol": -2.04}, "principal_values_in_HSE06_MHz": [-40.5, -35.0, -33.5], "axis_of_b_in_HSE06": "-0.17 0.68 0.71", "quadrupole_coupling_eQVzz/h_MHz": {"HSE06": 187, "DD-PBE0": 186, "r²SCAN": 170, "PBEsol": 158}, "η_in_HSE06": 0.63}, {"nucleus": "¹⁷O", "count": 1, "place_Å": "3.69 0.07 2.03", "from_the_nearest_atom_with_the_most_spin_Å": 2.71, "neighbours": "4 In at 2.12 to 2.27 Å", "spin_on_each_atom": {"HSE06": 0.057, "DD-PBE0": 0.059, "r²SCAN": 0.08, "PBEsol": 0.099}, "spin_in_its_sphere_in_HSE06": {"s": 0.002, "p": 0.054}, "isotropic_a_MHz": {"HSE06": -8.11, "DD-PBE0": -7.74, "r²SCAN": -11.6, "PBEsol": -4.16}, "core's_part_of_a_in_HSE06_MHz": 8.91, "axial_b_MHz": {"HSE06": -10.5, "DD-PBE0": -10.8, "r²SCAN": -14.1, "PBEsol": -16.1}, "principal_values_in_HSE06_MHz": [-29.2, 2.61, 2.27], "axis_of_b_in_HSE06": "0.78 0.12 0.61", "quadrupole_coupling_eQVzz/h_MHz": {"HSE06": -1.43, "DD-PBE0": -1.43, "r²SCAN": -1.32, "PBEsol": -1.33}, "η_in_HSE06": 0.66}], "agreement_between_methods": {"about": "Each is against HSE06. The overlap is 1 − Σ|s − s′|/Σ(|s| + |s′|) over all atoms, and is 1 where their spins are the same. The counts and the mean are over the shells above that have a principal value of 5 MHz or more in HSE06, and the mean is of the changes' sizes, in the principal value whose axis lies nearest to that of HSE06's largest. DD-PBE0 has nearly HSE06's share of exact exchange in this host, so their agreement is little test.", "DD-PBE0": {"overlap_of_the_atoms'_spins": 0.99, "shells_with_the_same_sign_of_a": "8 of 8", "same_strongest_shell": true, "mean_change_in_the_largest_principal_value_percent": 1}, "r²SCAN": {"overlap_of_the_atoms'_spins": 0.91, "shells_with_the_same_sign_of_a": "8 of 8", "same_strongest_shell": true, "mean_change_in_the_largest_principal_value_percent": 15}, "PBEsol": {"overlap_of_the_atoms'_spins": 0.79, "shells_with_the_same_sign_of_a": "8 of 8", "same_strongest_shell": true, "mean_change_in_the_largest_principal_value_percent": 22}}, "host_crystal": {"space_group": "Ia-3", "primitive_cell_Å": ["5.0785 5.0785 5.0785", "5.0785 -5.0785 -5.0785", "-5.0785 5.0785 -5.0785"], "supercell_matrix": [[-1, 1, 0], [-1, -1, -2], [-1, -2, -1]], "nearest_image_Å": 14.4}, "run_times": ["a rough start in PBEsol or PBEsol+U, an HSE06 relaxation, and the couplings in HSE06 and then in the three other methods, in VASP (160 atoms): 5,361 s on 32 vCPUs (Intel Xeon)."]}